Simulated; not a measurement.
{"formula": "Ni2Cu", "space_group": "P-3m1", "property": "electric field gradients and quadrupole couplings", "method": {"name": "r²SCAN", "program": "our DFT code", "known_error": "In our tests on 74 crystals, none a known magnet or with a U, 83 quadrupole couplings lay typically 10% from the measured ones, but small ones can be far off, and in four salts with nearly degenerate d orbitals Fe's Mössbauer splittings were mostly 1.6 to 3 times too large."}, "notes": ["The gradients are for atoms at rest. Vzz is the tensor's principal value of largest size. A coupling is the size of eQVzz/h, for the isotope's tabulated quadrupole moment Q (Stone, IAEA, INDC(NDS)-0833, 2021).", "The gradient at Ni is less sure than the known error says. In our repeats of gradients over 0.3 × 10²¹ V/m² that passed our other checks, our DFT code's and VASP's sizes differed by over a quarter at 17 of 48 sites of Ni and 12 of 44 of Ir, against 4% of all others.", "The gradients are those of the magnetic state, whose order, uneven filling of the orbitals or slight distortion can give a site a gradient or an asymmetry that the structure's symmetry forbids. Where it makes a site's atoms differ, the largest is given. An NQR line leaves out the hyperfine field of that order, which would split it.", "The remaining notes are on the crystal's structure and ground state.", "r²SCAN can give a metal moments that are too large, or that the real one lacks, and can choose the wrong order."], "caution": "Some of these results are doubtful; see the notes after them.", "structure": {"cell": {"a": 2.474, "c": 6.104}, "sites": [["Ni", "2d", "1/3", "2/3", 0.3376], ["Cu", "1a", 0, 0, 0]], "relaxed_in": "r²SCAN", "starting_structure": "a calculated one from the Alexandria database"}, "values": {"sites": {"Ni": {"Vzz_1e21_V_per_m2": -1.58, "asymmetry": 0.0, "isotope": "61Ni", "quadrupole_coupling_size_MHz": 6.19, "highest_NQR_line_MHz": 3.1}, "Cu": {"Vzz_1e21_V_per_m2": -0.42, "asymmetry": 0.0, "Vzz_axis": "along c", "isotope": "63Cu", "quadrupole_coupling_size_MHz": 2.25, "highest_NQR_line_MHz": 1.12}}}, "ground_state": {"method": "r²SCAN", "program": "our DFT code", "energy_above_hull_meV_per_atom": 37, "magnetic_order": "ferromagnetic"}, "notes_on_the_results": {"notes": ["At Cu, a coarser mesh of k-points changes the gradient by 7%.", "By Löwdin's projections, Cu's d orbitals hold 9.77 electrons, and dxy + dx²−y² − (dxz + dyz)/2 − dz² is +0.02, with z along the axis of Vzz. These counts move charge from anions to cations, so they compare only between sites with like neighbours, and to about 0.03 electron. A positive imbalance makes Vzz more positive, but uneven p orbitals, which aren't counted, often outweigh it.", "At Ni, a coarser mesh of k-points may change the gradient by up to a quarter, or by 0.04 × 10²¹ V/m² where it is small."]}, "run_times": {"this_property": ["Our DFT code, r²SCAN single point with electric field gradients, 2 runs (3 atoms, spin-polarised): 31 s (11,979 k-points) and 1.8 min (30,375 k-points) on 16 vCPUs (AMD EPYC).", "Our DFT code, r²SCAN single point (3 atoms, 7,200 k-points, spin-polarised): 2.5 min on 4 vCPUs (AMD EPYC).", "Together these used 47 vCPU-minutes."]}}